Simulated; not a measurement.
{"material": "P4/mmm TiAlN₂(001) [rock salt (100)] on P6₃/mmc Ti₃Al(0001)", "family": "joints between two conductors", "design": {"substrate": "Ti3Al", "film": "TiAlN2", "fit": 1}, "method": "One abrupt interface between two stoichiometric slabs in vacuum, at 0 K, with the film strained to the substrate. Indices are on the axes of each space group's standard setting. Each crystal was relaxed beforehand in r²SCAN+rVV10 in VASP. The learned potential PET-MAD ranked its faces and endings, and with D3 chose the arrangement, and but for magnetic metals and some other magnets set the film's thinning and inner displacements and each slab's far face, which DFT holds as they are. r²SCAN+rVV10 in our DFT code (PAW, 480 eV, dipole correction) relaxed up to 6 Å on each side of the interface, and the same atoms of each slab alone, for up to three pairs of endings. The values are those of the pair with the highest work of separation less the cost of its two cuts, which is the potential's less what the bare slabs gain in DFT.", "check_against_measurements": {"summary": "The works were compared with published values for 30 pairs. The 6 pairs of solid elements, whose values rest on estimated surface energies, were 0.27 J/m² off (root mean square), but the 24 of a metal on a carbide, nitride or boride, mostly measured as liquid drops and then raised by 28% (the median by which the solid metals' calculated surface energies exceed their liquids' measured surface tensions), were 1.3 J/m² too high on average, and their differences hardly beat predicting none (1.15 against 1.26 J/m²). The work functions of 41 faces, nearly all of elements, were 0.31 eV off, and 0.11 eV too low on average. Works between other compounds, and the distance, are unchecked. About a fifth of the library was added after this comparison: most of its magnets, ordered alloys and semimetals, every crystal of over 24 atoms, and those with Pr, Nd or a noble gas.", "properties": {"work of separation": {"bar": "missed, with an error in a change of 1.18 J/m², against a bar of 0.45 and 1.44 for predicting no change", "least_change_taken_as_resolved": "1.45 J/m²"}, "contact potential": {"bar": "missed, with an error in a change of 0.41 eV, against a bar of 0.30 and 0.82 for predicting no change", "least_change_taken_as_resolved": "0.45 eV"}}}, "warnings": ["Under this face, TiAlN₂'s ordered cell has planes with unlike shares of Al and Ti, where a random alloy's are alike. So its bare levels and the values belong to this ordering and ending, and needn't be the alloy's.", "TiAlN₂ is a small ordered cell, which stands for a crystal whose mixed atoms are usually disordered.", "Nothing tests how far the two crystals would react in time, or whether this interface could be grown. Other faces, endings or oxygen contents can give very different values."], "caution": "Some of these results are doubtful; see the notes after them.", "substrate": {"formula": "Ti3Al", "space_group": "P6_3/mmc", "lattice_lengths_A": [5.74, 5.74, 4.624], "face": "(0001)", "cells_in_the_ending": 1, "outer_planes_before_relaxing": "Ti₃Al, Ti₃Al at 2.3 Å", "on_the_relaxed_bare_face": "each element's outermost atom lies at a depth of 0.0 Å for Al and 0.1 Å for Ti", "bare_work_function_eV": 4.35}, "film": {"formula": "TiAlN2", "space_group": "P4/mmm", "lattice_lengths_A": [2.923, 2.923, 4.207], "face": "(001)", "cells_in_the_ending": 1, "outer_planes_before_relaxing": "TiN, AlN at 2.1 Å", "on_the_relaxed_bare_face": "each element's outermost atom lies at a depth of 0.0 Å for N, 0.0 Å for Ti and 2.1 Å for Al", "note": "The lattice lengths are the unstrained crystal's, and the bare levels the strained film's.", "bare_work_function_eV": 1.65}, "fit": "10 cells of TiAlN₂(001) on 3 of Ti₃Al(0001), with [010] along [11-20], in 85.6 Å² and 180 atoms; the film is strained by +2.0% and −1.8% in the plane and +0.2% along its normal", "values": {"work_of_separation_J_per_m2": 3.26, "shortest_distance_across_A": 2.17, "contact_potential_eV": -2.7}, "standard_errors": {}, "definitions": {"work_of_separation_J_per_m2": "The energy to part the interface into two relaxed slabs, with the film still strained.", "shortest_distance_across_A": "The shortest distance between an atom of the substrate and one of the film.", "contact_potential_eV": "The film's work function less the substrate's, on the bare faces that join."}, "search": ["the learned potential PET-MAD, with D3's dispersion, relaxed 32 placings of 2 pairs of endings, and has a work of separation of 3.03 J/m² for this one", "Ti₃Al ends, before relaxing and in one cell of its face, in Ti₃Al, Ti₃Al at 2.3 Å", "TiAlN₂ ends, before relaxing and in one cell of its face, in TiN, AlN at 2.1 Å", "TiAlN₂'s indices are on its ordered cell's axes, and its (001) is the (100) face of its parent rock salt"], "other_endings": ["in the same DFT with TiAlN₂ ending in AlN, TiN at 2.1 Å, which ranks 0.67 J/m² behind: contact potential −1.74 eV and work of separation 2.60 J/m², with a bare work function of 2.62 eV for TiAlN₂ and N–Ti nearest across (its joined cell's furthest atom, of Ti, moved 0.68 Å)"], "bonding": "shortest distance across 2.17 Å (N–Ti, the film's atom first); contacts within 1.17 times their covalent radii and 0.7 Å of both atoms' shortest: N–Ti 9.3 per nm² at 2.17–2.27 Å, Ti–Al 10.5 per nm² at 2.65–2.97 Å, Ti–Ti 25.7 per nm² at 2.72–2.96 Å", "structure": {"cell_A": [[5.74, 0.0, 0.0], [-2.87, 14.914, 0.0], [0.0, 0.0, 35.84]], "symbols": "Ti Ti Ti Al Ti Ti Ti Al Ti Ti Ti Al Ti Ti Ti Al Ti Ti Ti Al Ti Ti Ti Al Ti Ti Ti Al Ti Ti Ti Al Ti Ti Ti Al Ti Ti Ti Al Ti Ti Ti Al Ti Ti Ti Al Ti Ti Ti Al Ti Ti Ti Al Ti Ti Ti Al Al N Ti N Al N Ti N Al N Ti N Al N Ti N Al N Ti N Al N Ti N Al N Ti N Al N Ti N Al N Ti N Al N Ti N Al N Ti N Al N Ti N Al N Ti N Al N Ti N Al N Ti N Al N Ti N Al N Ti N Al N Ti N Al N Ti N Al N Ti N Al N Ti N Al N Ti N Al N Ti N Al N Ti N Al N Ti N Al N Ti N Al N Ti N Al N Ti N Al N Ti N Al N Ti N", "substrate_atoms": 60, "positions_from_the_learned_potential_A": [[1.52, 0.87, 6.97], [2.87, 3.21, 6.96], [4.21, 0.88, 6.96], [-0.0, 3.31, 6.86], [1.42, 4.13, 9.19], [0.0, 1.68, 9.19], [4.33, 4.13, 9.19], [2.87, 1.66, 9.25], [1.46, 0.85, 11.53], [2.87, 3.28, 11.53], [4.28, 0.85, 11.53], [-0.0, 3.31, 11.53], [1.44, 4.22, 13.83], [0.12, 1.73, 13.99], [4.33, 4.19, 13.88], [2.95, 1.72, 14.02], [1.71, 0.22, 16.4], [1.71, 2.91, 16.33], [4.6, 0.23, 16.36], [4.6, 2.89, 16.47], [4.39, 5.85, 6.97], [-0.0, 8.18, 6.96], [1.34, 5.85, 6.96], [2.87, 8.28, 6.86], [-1.45, 9.1, 9.19], [2.87, 6.66, 9.19], [1.46, 9.1, 9.19], [0.0, 6.63, 9.25], [4.34, 5.82, 11.53], [-0.0, 8.25, 11.53], [1.41, 5.82, 11.53], [2.87, 8.29, 11.53], [-1.59, 9.14, 13.79], [2.92, 6.72, 13.92], [1.3, 9.12, 13.89], [-0.01, 6.68, 14.0], [4.55, 5.65, 16.36], [-0.86, 8.49, 16.34], [1.68, 5.8, 16.32], [2.04, 8.53, 16.45], [1.52, 10.82, 6.97], [2.87, 13.15, 6.96], [-1.53, 10.82, 6.96], [-0.0, 13.25, 6.86], [1.42, 14.07, 9.19], [0.0, 11.63, 9.19], [-1.41, 14.08, 9.19], [2.87, 11.6, 9.25], [1.46, 10.79, 11.53], [2.87, 13.22, 11.53], [-1.46, 10.79, 11.53], [-0.0, 13.26, 11.53], [1.47, 14.19, 13.62], [-0.05, 11.58, 13.69], [-1.31, 14.22, 13.64], [2.81, 11.51, 13.69], [1.71, 11.21, 16.3], [3.16, 13.23, 15.51], [-1.21, 11.18, 16.3], [0.24, 13.19, 15.62], [-1.11, 11.7, 28.89], [0.32, 13.18, 28.98], [0.32, 13.18, 26.82], [-1.11, 11.69, 26.82], [-1.11, 11.69, 24.74], [0.32, 13.18, 24.74], [0.32, 13.18, 22.63], [-1.11, 11.7, 22.68], [-1.11, 11.7, 20.48], [0.31, 13.18, 20.54], [0.3, 13.18, 18.28], [-1.12, 11.64, 18.5], [1.76, 11.7, 28.89], [3.19, 13.18, 28.98], [3.19, 13.18, 26.82], [1.76, 11.69, 26.82], [1.76, 11.69, 24.74], [3.19, 13.18, 24.74], [3.19, 13.18, 22.63], [1.76, 11.7, 22.67], [1.75, 11.71, 20.48], [3.18, 13.18, 20.55], [3.16, 13.18, 18.29], [1.75, 11.64, 18.49], [-1.11, 14.68, 28.89], [3.19, 1.25, 28.98], [3.19, 1.25, 26.82], [-1.11, 14.68, 26.82], [-1.11, 14.68, 24.74], [3.19, 1.25, 24.74], [3.18, 1.23, 22.64], [-1.12, 14.66, 22.68], [-1.12, 14.66, 20.49], [3.17, 1.25, 20.61], [3.18, 1.35, 18.48], [-1.13, 14.72, 18.52], [1.76, 14.68, 28.89], [0.32, 1.25, 28.98], [0.32, 1.25, 26.82], [1.76, 14.68, 26.82], [1.76, 14.68, 24.74], [0.32, 1.25, 24.74], [0.32, 1.24, 22.64], [1.75, 14.67, 22.67], [1.75, 14.66, 20.49], [0.32, 1.25, 20.61], [0.29, 1.35, 18.5], [1.73, 14.72, 18.52], [1.76, 2.75, 28.89], [3.19, 4.24, 28.98], [3.19, 4.24, 26.82], [1.76, 2.74, 26.82], [1.76, 2.74, 24.74], [3.19, 4.24, 24.74], [3.19, 4.24, 22.66], [1.75, 2.74, 22.69], [1.75, 2.76, 20.58], [3.18, 4.25, 20.64], [3.18, 4.25, 18.46], [1.74, 2.8, 18.59], [4.63, 2.75, 28.89], [0.32, 4.24, 28.98], [0.32, 4.24, 26.82], [4.63, 2.74, 26.82], [4.63, 2.74, 24.74], [0.32, 4.24, 24.74], [0.32, 4.24, 22.67], [4.62, 2.74, 22.69], [4.62, 2.76, 20.63], [0.33, 4.26, 20.64], [0.31, 4.27, 18.47], [4.61, 2.8, 18.73], [1.76, 5.73, 28.89], [3.19, 7.22, 28.98], [3.19, 7.22, 26.82], [1.76, 5.73, 26.82], [1.76, 5.73, 24.74], [3.19, 7.22, 24.74], [3.2, 7.22, 22.66], [1.76, 5.73, 22.71], [1.76, 5.73, 20.59], [3.21, 7.2, 20.64], [3.22, 7.19, 18.49], [1.76, 5.73, 18.6], [4.63, 5.73, 28.89], [0.32, 7.22, 28.98], [0.32, 7.22, 26.82], [4.63, 5.73, 26.82], [4.63, 5.73, 24.74], [0.32, 7.22, 24.74], [0.32, 7.22, 22.66], [4.63, 5.73, 22.71], [4.63, 5.72, 20.59], [0.33, 7.2, 20.64], [0.36, 7.2, 18.47], [4.62, 5.72, 18.6], [1.76, 8.71, 28.89], [3.19, 10.2, 28.98], [3.19, 10.2, 26.82], [1.76, 8.71, 26.82], [1.76, 8.71, 24.74], [3.19, 10.2, 24.74], [3.2, 10.22, 22.64], [1.76, 8.72, 22.68], [1.77, 8.7, 20.62], [3.21, 10.21, 20.61], [3.22, 10.11, 18.47], [1.79, 8.66, 18.72], [-1.11, 8.71, 28.89], [0.32, 10.2, 28.98], [0.32, 10.2, 26.82], [-1.11, 8.71, 26.82], [-1.11, 8.71, 24.74], [0.32, 10.2, 24.74], [0.32, 10.22, 22.64], [-1.11, 8.72, 22.69], [-1.09, 8.7, 20.58], [0.32, 10.21, 20.6], [0.36, 10.11, 18.45], [-1.07, 8.65, 18.59]], "relaxed_positions_A": [[1.52, 0.87, 6.97], [2.87, 3.21, 6.96], [4.21, 0.88, 6.96], [-0.0, 3.31, 6.86], [1.42, 4.13, 9.19], [0.0, 1.68, 9.19], [4.33, 4.13, 9.19], [2.87, 1.66, 9.25], [1.46, 0.85, 11.53], [2.87, 3.28, 11.53], [4.28, 0.85, 11.53], [0.0, 3.31, 11.53], [1.42, 4.21, 13.81], [0.1, 1.74, 13.94], [4.33, 4.21, 13.84], [2.94, 1.73, 14.02], [1.66, 0.15, 16.46], [1.72, 2.86, 16.43], [4.52, 0.24, 16.42], [4.62, 2.92, 16.45], [4.39, 5.85, 6.97], [-0.0, 8.18, 6.96], [1.34, 5.85, 6.96], [2.87, 8.28, 6.86], [-1.45, 9.1, 9.19], [2.87, 6.66, 9.19], [1.46, 9.1, 9.19], [0.0, 6.63, 9.25], [4.34, 5.82, 11.53], [0.0, 8.25, 11.53], [1.41, 5.82, 11.53], [2.87, 8.29, 11.53], [-1.49, 9.1, 13.72], [2.93, 6.72, 13.86], [1.41, 9.09, 13.82], [0.02, 6.68, 13.99], [4.55, 5.66, 16.45], [-1.05, 8.51, 16.44], [1.68, 5.8, 16.44], [1.85, 8.5, 16.54], [1.52, 10.82, 6.97], [2.87, 13.15, 6.96], [-1.53, 10.82, 6.96], [-0.0, 13.25, 6.86], [1.42, 14.07, 9.19], [0.0, 11.63, 9.19], [-1.41, 14.08, 9.19], [2.87, 11.6, 9.25], [1.46, 10.79, 11.53], [2.87, 13.22, 11.53], [-1.46, 10.79, 11.53], [0.0, 13.26, 11.53], [1.47, 14.21, 13.64], [-0.01, 11.58, 13.69], [-1.3, 14.22, 13.67], [2.86, 11.48, 13.7], [1.68, 11.2, 16.38], [3.09, 13.21, 15.54], [-1.24, 11.26, 16.4], [0.24, 13.19, 15.64], [-1.16, 11.69, 29.02], [0.28, 13.18, 29.11], [0.28, 13.18, 26.95], [-1.16, 11.69, 26.95], [-1.16, 11.69, 24.87], [0.28, 13.18, 24.87], [0.28, 13.18, 22.75], [-1.16, 11.7, 22.81], [-1.16, 11.7, 20.55], [0.27, 13.18, 20.65], [0.27, 13.18, 18.29], [-1.17, 11.66, 18.57], [1.71, 11.69, 29.02], [3.15, 13.18, 29.11], [3.15, 13.18, 26.95], [1.71, 11.69, 26.95], [1.71, 11.69, 24.87], [3.15, 13.18, 24.87], [3.15, 13.18, 22.75], [1.71, 11.7, 22.8], [1.71, 11.7, 20.55], [3.14, 13.17, 20.65], [3.12, 13.17, 18.3], [1.7, 11.66, 18.57], [-1.16, 14.67, 29.02], [3.15, 1.25, 29.11], [3.15, 1.25, 26.95], [-1.16, 14.67, 26.95], [-1.16, 14.67, 24.87], [3.15, 1.25, 24.87], [3.14, 1.22, 22.75], [-1.16, 14.66, 22.81], [-1.17, 14.65, 20.55], [3.13, 1.23, 20.71], [3.15, 1.35, 18.5], [-1.18, 14.7, 18.6], [1.71, 14.67, 29.02], [0.28, 1.25, 29.11], [0.28, 1.25, 26.95], [1.71, 14.67, 26.95], [1.71, 14.67, 24.87], [0.28, 1.25, 24.87], [0.28, 1.22, 22.75], [1.71, 14.66, 22.8], [1.7, 14.65, 20.56], [0.29, 1.23, 20.71], [0.25, 1.35, 18.52], [1.7, 14.71, 18.59], [1.71, 2.74, 29.02], [3.15, 4.23, 29.11], [3.15, 4.23, 26.95], [1.71, 2.74, 26.95], [1.71, 2.74, 24.87], [3.15, 4.23, 24.87], [3.14, 4.23, 22.78], [1.71, 2.73, 22.81], [1.71, 2.76, 20.66], [3.13, 4.25, 20.75], [3.15, 4.24, 18.48], [1.71, 2.8, 18.69], [4.58, 2.74, 29.02], [0.28, 4.23, 29.11], [0.28, 4.23, 26.95], [4.58, 2.74, 26.95], [4.58, 2.74, 24.87], [0.28, 4.23, 24.87], [0.28, 4.23, 22.78], [4.58, 2.73, 22.8], [4.58, 2.75, 20.72], [0.29, 4.25, 20.75], [0.28, 4.25, 18.5], [4.58, 2.79, 18.84], [1.71, 5.72, 29.02], [3.15, 7.21, 29.11], [3.15, 7.21, 26.95], [1.71, 5.72, 26.95], [1.71, 5.72, 24.87], [3.15, 7.21, 24.87], [3.16, 7.21, 22.78], [1.72, 5.73, 22.83], [1.72, 5.72, 20.66], [3.17, 7.2, 20.74], [3.16, 7.18, 18.51], [1.72, 5.72, 18.7], [4.58, 5.72, 29.02], [0.28, 7.21, 29.11], [0.28, 7.21, 26.95], [4.58, 5.72, 26.95], [4.58, 5.72, 24.87], [0.28, 7.21, 24.87], [0.28, 7.21, 22.78], [4.59, 5.72, 22.83], [4.59, 5.71, 20.66], [0.27, 7.19, 20.75], [0.3, 7.19, 18.5], [4.59, 5.71, 18.7], [1.71, 8.71, 29.02], [3.15, 10.2, 29.11], [3.15, 10.2, 26.95], [1.71, 8.7, 26.95], [1.71, 8.7, 24.87], [3.15, 10.2, 24.87], [3.16, 10.22, 22.75], [1.72, 8.71, 22.79], [1.72, 8.69, 20.71], [3.16, 10.21, 20.71], [3.15, 10.1, 18.5], [1.73, 8.66, 18.82], [-1.16, 8.71, 29.02], [0.28, 10.2, 29.11], [0.28, 10.2, 26.95], [-1.16, 8.7, 26.95], [-1.16, 8.7, 24.87], [0.28, 10.2, 24.87], [0.27, 10.22, 22.76], [-1.15, 8.71, 22.81], [-1.14, 8.69, 20.65], [0.27, 10.21, 20.7], [0.29, 10.11, 18.48], [-1.14, 8.64, 18.69]], "largest_force_eV_per_A": 0.058}, "notes_on_the_results": {"warnings": ["The joined cell has rearranged, moving an atom of Ti in Ti₃Al by 1.3 Å, and another search could end elsewhere."]}, "run_times": ["structure search with the learned potential PET-MAD and D3 (180 atoms): 359 s on 16 vCPUs (AMD EPYC).", "r²SCAN+rVV10 relaxation of a slab in our DFT code, 5 runs (60 to 180 atoms): 127 to 872 s each on 16 vCPUs (AMD EPYC).", "r²SCAN+rVV10 single point of a slab in our DFT code, 5 runs (60 to 180 atoms): 72 to 327 s each on 16 vCPUs (AMD EPYC, Intel Xeon)."]}